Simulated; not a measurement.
{"formula": "CsBiF6", "space_group": "R-3", "property": "point defect", "of": {"defect": "Zr on Bi's site"}, "method": {"name": "DD-RSH-CAM supercell at one k-point, with the atoms held where r²SCAN left them after a search in PBEsol, and corrected for its size", "program": "VASP 6.6.1, with our DFT code for the band gap and the permittivities, and pydefect 0.10.1 for the correction", "known_error": "Four deep acceptors' levels were 0.4 to 1.2 eV deeper than measured."}, "notes": ["Charges from +1 to −1 were calculated, in a supercell of 48 atoms whose images lie 9.6 Å apart. There, at one mean-value k-point, away from Γ, VASP relaxed twelve defect structures with PBEsol, and then, with r²SCAN, the best at each charge that the defect held. A relaxation stops, often at its first step in the second functional, once it is predicted to gain under 4 meV more in the first or 8 meV in the second, and that gain is counted. One that runs out of steps may have up to 50 meV left. The size correction (after Kumagai and Oba) uses a static permittivity of 5.0 to 5.3 by axis.", "This Zr has no valence electron left to give once the defect's charge is −1, so at +1 the further holes are on the host's atoms. Only the nearest neighbours are listed, so longer bonds may be left out.", "The remaining notes are on the crystal's structure and ground state.", "The gap of a halide in r²SCAN is typically 25 to 35% too narrow, by our tests."], "caution": "Some of these results are doubtful; see the notes after them.", "values": {"host_band_gap_eV": 9.07, "stable_charges": [1, 0, -1], "transition_levels": [{"charges": "+1/0", "above_valence_band_eV": 4.13, "below_conduction_band_eV": 4.94}, {"charges": "0/-1", "above_valence_band_eV": 5.12, "below_conduction_band_eV": 3.95}]}, "structure": {"cell": {"a": 7.975, "c": 8.173}, "sites": [["Cs", "3a", 0, 0, 0], ["Bi", "3b", 0, 0, 0.5], ["F", "18f", 0.0503, 0.2229, 0.6456]], "relaxed_in": "r²SCAN", "starting_structure": "a measured one from the Crystallography Open Database"}, "ground_state": {"method": "r²SCAN", "program": "our DFT code", "energy_above_hull_meV_per_atom": 0, "magnetic_order": "none"}, "notes_on_the_results": {"notes": ["VASP then ran DD-RSH-CAM on three of the defect's structures and on the perfect cell, with the atoms held. Those are the states that were stable in r²SCAN or might become so, with any other spin that lay lowest in PBEsol but that neither of the two could hold, and the hybrid hasn't tested any other charge. The valence-band top is the perfect cell's highest level, moved by r²SCAN's step from its k-point to the true top, and the gap of 9.1 eV is DD-RSH-CAM's by our DFT code. These values leave out spin–orbit coupling, which widens the ground state's gap by 0.02 eV. DD-RSH-CAM's share of exact exchange falls from 100% at short range to 45% at long range, which is the inverse of the crystal's electronic permittivity, and is half way between at 0.4 Å.", "As the Fermi level rises through the gap, the defect's charge goes from +1 to 0, then −1. (+1/0) lies 4.13 eV above the valence-band top and 4.94 eV below the conduction-band bottom. (0/−1) lies 5.12 eV above the valence-band top and 3.95 eV below the conduction-band bottom.", "Counting from the valence-band top, the study from r²SCAN's energies, in HSE06's gap of 5.4 eV, has (+1/0) at 1.37 eV; (0/−1) at 2.78 eV. That puts (+1/0) 4.03 eV and (0/−1) 2.62 eV below HSE06's conduction-band bottom.", "At a charge of −1, it has 6 F at 2.03 Å, where Bi had 6 F at 2.01 Å. At a charge of 0, with one unpaired electron and 97% of the atoms' spin on two F, it has 6 F at 1.94 to 2.18 Å, where Bi had 6 F at 2.01 Å, and lies 0.4 Å off the site. At a charge of +1, it has 5 F at 1.92 to 2.23 Å, where Bi had 6 F at 2.01 Å (of which 2 F are now 3.22 to 3.27 Å away), and lies 1.2 Å off the site, and one F atom has moved 1.3 Å off its site, and two F have formed a bond of 1.44 Å.", "At a charge of +1, DD-RSH-CAM leaves a force of 3.0 eV/Å, net of any in the perfect cell, on an atom, so that state might gain up to some tenths of an eV by relaxing.", "At a charge of +1 at least one starting structure didn't settle, or rearranged the whole cell, and is left out. Where Zr has a partly filled d or f shell, its levels are less sure, since its structures and spins come from semilocal functionals, and a hybrid too can misplace such a shell.", "In the study in r²SCAN, the last hole at a charge of +1 is bound hardly more deeply, if at all, than one that traps itself in the perfect crystal, which gains 1.51 eV with its self-interaction avoided. So it may belong or pass to the host, and that charge may not be stable. In our tests on seven alkali halides, DD-RSH-CAM's gap was within 0.45 eV of the measured one in five, and 0.8 and 1.3 eV too wide in the two fluorides. So this gap may be too wide, and levels may lie nearer one edge or both than is given."]}, "run_times": {"this_property": ["Our DFT code, r²SCAN DFPT permittivity and Born charges with their ground state (8 atoms, 81 k-points, further k-points of its own for the field's response): 9 s on 16 vCPUs (AMD EPYC).", "Our DFT code, RPA@r²SCAN dielectric matrix at one q-point with its ground state (8 atoms, 4 k-points, 626 empty bands, 150 eV screening cutoff): 9 s on 16 vCPUs (Intel Xeon).", "Our DFT code, DD-RSH-CAM single point (8 atoms, 54 k-points): 22 s on 16 vCPUs (Intel Xeon).", "Our DFT code, DD-RSH-CAM's screened stand-in single point with band energies (8 atoms, 54 k-points, bands at 1 k-point): 28 s on 16 vCPUs (Intel Xeon).", "Our DFT code, r²SCAN single point (8 atoms, 81 k-points): 3 s on 4 vCPUs (AMD EPYC 9R45).", "Our DFT code, HSE06 single point with band energies (8 atoms, 54 k-points, bands at 1 k-point): 17 s on 16 vCPUs (Intel Xeon).", "Our DFT code, r²SCAN single point with band energies (8 atoms, 128 k-points, bands at 4 k-points): 7 s on 4 vCPUs (Intel Xeon).", "Our DFT code, r²SCAN DFPT Γ-point phonons, permittivity and Born charges with their ground state (8 atoms, 81 k-points, further k-points of its own for the field's response): 14 s on 16 vCPUs (AMD EPYC).", "pydefect, finite-size charge corrections, 13 runs: 2 to 3 s each on 4 vCPUs, summing to 30 s.", "Its runs, timed or not, include those on the perfect crystal, and the semilocal search for the defect's structures."]}}